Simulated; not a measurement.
{"formula": "Y2AuSi2", "space_group": "C2/m", "property": "orbital make-up of the electronic states", "method": {"name": "r²SCAN, with Löwdin's projections of the states", "program": "our DFT code", "known_error": "In our tests on 61 crystals, our DFT code and VASP agreed within 0.05 eV on a centre and 1 point on a share nine times in ten, but another choice of orbitals often changes a share by 10 to 60% of itself, and typically moves a centre by 0.1 eV, or by 0.3 for an early metal's d and 0.7 for a metal's p."}, "notes": ["Our DFT code projects the states on free atoms' orbitals, made orthogonal by Löwdin's method, and our own script averages over energy, so counts and shares are approximate.", "A shell's centre is the mean energy of the middle 80% of its filled states, over all its element's atoms, and its marks are the means around their 10% and 90% points. Its count includes its share of the bonds, so a formally empty shell has one too.", "Energies are from the Fermi level, and states are counted down to −12 eV, or −17 for Y 4d and Si 3p. A shell may have gaps between its marks, so its centre is a mean and needn't be a level. Weight in a distant band can pull a mark far out, and the centre too.", "Densities of states are of both spins, and are converged to about 5%, except beside narrow peaks and in dips. Those at the Fermi level are averaged over about 0.1 eV, so beside a steep edge they take in its tail.", "The rest of the states lies in shells that aren't named, such as most elements' outer s, or in no orbital, as between the atoms. Most metals' empty p shells aren't projected on, so their neighbours' counts and shares take in part of that weight.", "The d shell of Y is wide enough to take in part of the neighbours' states, so its weight in the filled states and at the Fermi level can be too high.", "These states are calculated without spin–orbit coupling, which would split Au 5d."], "caution": "The crystal's structure or ground state is in some doubt; see the notes after the results.", "structure": {"cell": {"a": 10.559, "b": 4.289, "c": 10.291, "beta": 118.29}, "sites": [["Y", "4i", 0.0071, 0, 0.3228], ["Y", "4i", 0.1886, 0, 0.1012], ["Au", "4i", 0.2734, 0, 0.6539], ["Si", "4i", 0.3692, 0, 0.4375], ["Si", "4i", 0.4792, 0, 0.1094]], "relaxed_in": "r²SCAN", "starting_structure": "a calculated one from the Alexandria database"}, "values": {"filled_shells": {"Y 4d": {"electrons_per_atom": 2.2, "centre_eV": -2.55, "lower_mark_eV": -7.4, "upper_mark_eV": -0.4}, "Au 5d": {"electrons_per_atom": 9.5, "centre_eV": -5.82, "lower_mark_eV": -6.9, "upper_mark_eV": -4.2}, "Si 3p": {"electrons_per_atom": 3.1, "centre_eV": -3.3, "lower_mark_eV": -6.9, "upper_mark_eV": -1.2}}, "states_at_the_fermi_level_per_eV_per_atom": 0.55, "mean_states_per_eV_per_atom_in_ranges_from_the_fermi_level": {"−1.5 to 0 eV": 0.38, "−0.3 to 0 eV": 0.37, "0 to 0.3 eV": 0.56, "0 to 1.5 eV": 0.46}, "shares_at_the_fermi_level_percent": {"Y 4d": 67, "Si 3p": 17, "Au 5d": 4, "the rest": 12}, "states_at_the_fermi_level_per_eV_per_atom_of_its_element": {"Y 4d": 0.92, "Au 5d": 0.1, "Si 3p": 0.24}}, "ground_state": {"method": "r²SCAN", "program": "our DFT code", "energy_above_hull_meV_per_atom": 42, "magnetic_order": "ferromagnetic", "kind_of_order_is_decided_in_this_method": false}, "notes_on_the_results": {"notes": ["Within 1.5 eV of the Fermi level the density of states, per eV and atom and averaged over about 0.1 eV, is highest (0.60) at +0.10 eV. Within 1.5 eV of the Fermi level it is lowest (0.29) at −0.25 eV.", "The remaining notes are on the crystal's structure and ground state.", "The magnetic order is undecided, since a rougher run with opposed spins, which are slight within the atomic spheres, ended near or below parallel spins and wasn't followed up. DFT often gives a metal weak moments that the real one lacks, so this one's may not be real."]}, "run_times": {"this_property": ["Our DFT code, r²SCAN single point with density of states, 2 runs (10 atoms, 9×9×9 k-mesh, 17×17×17 k-mesh for the density of states, spin-polarised): 3.6 to 4.7 min each on 16 vCPUs (AMD EPYC)."]}}